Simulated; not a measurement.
{"material": "Mo(110) on In₂O₃(110) (bixbyite structure)", "family": "metal films on oxides and halides", "design": {"metal": "Mo(110)", "substrate": "In2O3(110)"}, "interface": "Mo(110) on In₂O₃(110) (bixbyite structure)", "metal_structure": "bcc", "model": "A clean film on a clean face, at 0 K. It is strained to a common cell with at least six of its atoms to a layer, and never to a smaller one or a multiple of that, even where the two lattices match, so it usually meets the face at many different sites. The work of adhesion is the work to part them, or twice the metal's surface energy if that is less. The contact angle follows from it by the Young–Dupré equation.", "method": "r²SCAN+rVV10 with PAW at 450 eV, in the DFT code. The learned potential PET-MAD searched for the face's reconstruction and the film's placing, and DFT relaxed the lowest that it found, with the ceramic's lower half held and the film's outer layers rigid. There is no dipole correction. Each material's crystal and surface energy, and an insulator's band edges, were calculated once beforehand, and aren't among this design's timed runs.", "check_against_measurements": {"summary": "The work of adhesion was compared with published wetting, mostly read at second hand (Harding 1970, Ogino 1973, Li 1992, Gladkikh 2015, and others). Nearly all is of liquid drops, whose works were divided by 0.78, the median ratio of the liquids' measured tensions to the calculated surface energies. On 46 pairs, changes were 0.73 J/m² off, against 0.84 for predicting none, but changes of substrate alone were no better than predicting none, and Fe, Co and Ni on silica came out about 1 J/m² too low. So the least change is supported only for a change of metal. A single contact angle, fitted to all pairs, does better, at 0.60. Pairs that reacted in the laboratory were left out, though some are allowed here, such as Ti on MgO. The angle was not scored, and the height and the barrier are unchecked. Three pairs that were found later, on Y₂O₃ and BaTiO₃, were missed by 0.4 to 0.6 J/m², and leave those figures nearly as they are. Only 16 of the listed crystals were compared, so the rest are unchecked, as are films of Sb, Bi and compounds.", "properties": {"work of adhesion": {"bar": "missed, with an error in a change of 0.73 J/m² where at most 0.45 was allowed, and 73% of signs right where 80% were needed", "least_change_taken_as_resolved": "0.8 J/m²"}}, "failed": {"a work of adhesion's change between two substrates": "an error in a change of 0.68 J/m², against a bar of 0.45 and 0.60 for predicting no change"}}, "warnings": ["A barrier below about 1 eV may be no barrier at all, since r²SCAN's Fermi level stops near its own conduction edge, which lies up to 0.8 eV below HSE06's."], "caution": "Some of these results are doubtful; see the notes after them.", "work_of_adhesion_J_per_m2": 2.5, "work_to_part_J_per_m2": 2.5, "work_to_part_before_sides_relax_J_per_m2": 4.81, "work_to_part_by_PET_MAD_J_per_m2": 1.98, "given_back_as_sides_relax_J_per_m2": {"film": 0.33, "ceramic": 1.99}, "contact_angle_degrees": 105, "metal_surface_energy_J_per_m2": 3.37, "ceramic_surface_energy_mean_of_both_faces_J_per_m2": 1.53, "first_layer_above_highest_ceramic_atom_angstrom": 1.23, "first_layer_to_nearest_ceramic_atom": {"Mo–O": {"least_angstrom": 1.9, "mean_angstrom": 2.51, "film_atoms": 22, "film_atoms_near_the_least": 13, "near_means_within_angstrom": 0.35}, "Mo–In": {"least_angstrom": 2.64, "mean_angstrom": 2.97, "film_atoms": 22, "film_atoms_near_the_least": 12, "near_means_within_angstrom": 0.35}}, "in_the_top_angstrom_of_a_cell_of_the_bare_face": "6 O and 4 In", "area_angstrom2": 145.1, "film_principal_strains": [-0.0285, -0.0285], "angle_as_laid_between_film_shortest_in_plane_bond_and_face_shortest_repeat_degrees": 25.2, "k_mesh": [3, 2, 1], "electron_barrier_with_HSE06_edges_eV": -0.49, "ceramic_HSE06_gap_on_its_mesh_eV": 2.65, "barrier_range_over_the_middle_atoms_eV": 0.69, "barrier_definition": "The bulk's HSE06 conduction edge, lined up on the electrostatic potential at the slab's middle atoms, less the slab's r²SCAN+rVV10 Fermi level. The range is the span of those atoms' line-ups. That span is between single sites of a thin, relaxed slab, and isn't the mean's error. In 173 test designs the innermost atoms alone moved the mean by at most about 0.25 eV.", "bulk_HSE06_and_r2SCAN_edges_seconds_on_16_CPUs": 905, "structure_relaxed_by_PET_MAD": {"cell_angstrom": [[5.848, 8.27, 0.0], [-11.695, 8.27, 0.0], [0.0, 0.0, 33.078]], "elements": ["O", "O", "O", "O", "In", "In", "O", "O", "In", "In", "In", "In", "O", "O", "In", "In", "O", "O", "O", "O", "In", "In", "O", "O", "O", "O", "O", "O", "In", "In", "In", "In", "O", "O", "O", "O", "O", "O", "In", "In", "O", "O", "O", "O", "In", "In", "O", "O", "In", "In", "In", "In", "O", "O", "In", "In", "O", "O", "O", "O", "In", "In", "O", "O", "O", "O", "O", "O", "In", "In", "In", "In", "O", "O", "O", "O", "O", "O", "In", "In", "O", "O", "O", "O", "In", "In", "O", "O", "In", "In", "In", "In", "O", "O", "In", "In", "O", "O", "O", "O", "In", "In", "O", "O", "O", "O", "O", "O", "In", "In", "In", "In", "O", "O", "O", "O", "O", "O", "In", "In", "O", "O", "O", "O", "In", "In", "O", "O", "In", "In", "In", "In", "O", "O", "In", "In", "O", "O", "O", "O", "In", "In", "O", "O", "O", "O", "O", "O", "In", "In", "In", "In", "O", "O", "O", "O", "O", "O", "In", "In", "Mo", "Mo", "Mo", "Mo", "Mo", "Mo", "Mo", "Mo", "Mo", "Mo", "Mo", "Mo", "Mo", "Mo", "Mo", "Mo", "Mo", "Mo", "Mo", "Mo", "Mo", "Mo", "Mo", "Mo", "Mo", "Mo", "Mo", "Mo", "Mo", "Mo", "Mo", "Mo", "Mo", "Mo", "Mo", "Mo", "Mo", "Mo", "Mo", "Mo", "Mo", "Mo", "Mo", "Mo", "Mo", "Mo", "Mo", "Mo", "Mo", "Mo", "Mo", "Mo", "Mo", "Mo", "Mo", "Mo", "Mo", "Mo", "Mo", "Mo", "Mo", "Mo", "Mo", "Mo", "Mo", "Mo", "Mo", "Mo", "Mo", "Mo", "Mo", "Mo", "Mo", "Mo", "Mo", "Mo", "Mo", "Mo", "Mo", "Mo", "Mo", "Mo", "Mo", "Mo", "Mo", "Mo", "Mo", "Mo"], "positions_angstrom": [[-5.221, 8.37, 5.5], [3.55, 8.37, 5.5], [-7.953, 10.324, 5.558], [0.818, 10.324, 5.558], [-10.026, 10.097, 5.794], [-1.255, 10.097, 5.794], [-5.594, 14.026, 5.714], [-2.67, 5.756, 5.714], [-7.319, 8.248, 5.914], [1.453, 8.248, 5.914], [-1.456, 4.133, 5.922], [-4.379, 12.403, 5.922], [-0.337, 2.392, 5.707], [-3.261, 10.662, 5.707], [4.131, 6.4, 6.093], [-4.64, 6.4, 6.093], [2.006, 6.178, 6.046], [-6.766, 6.178, 6.046], [-0.716, 8.102, 6.023], [-9.488, 8.102, 6.023], [-4.563, 9.436, 7.237], [-1.639, 1.166, 7.237], [-0.419, 5.175, 7.426], [-3.342, 13.445, 7.426], [1.941, 2.932, 7.524], [-0.983, 11.202, 7.524], [-5.404, 11.446, 7.482], [-2.48, 3.176, 7.482], [-7.52, 11.087, 7.577], [1.252, 11.087, 7.577], [-1.666, 6.943, 7.495], [-4.59, 15.213, 7.495], [-7.813, 13.185, 7.729], [-4.889, 4.915, 7.729], [-6.687, 9.05, 7.808], [2.084, 9.05, 7.808], [5.048, 7.526, 7.733], [-3.724, 7.526, 7.733], [1.675, 5.075, 7.827], [-7.096, 5.075, 7.827], [-9.633, 8.266, 9.02], [-0.861, 8.266, 9.02], [-3.616, 10.112, 9.082], [-0.692, 1.842, 9.082], [-1.258, 3.982, 9.168], [-4.182, 12.252, 9.168], [2.256, 6.555, 9.336], [-6.516, 6.555, 9.336], [1.457, 2.078, 9.428], [-1.467, 10.348, 9.428], [-7.294, 14.472, 9.388], [-4.37, 6.202, 9.388], [-5.154, 14.119, 9.417], [-2.23, 5.849, 9.417], [-7.517, 8.417, 9.639], [1.255, 8.417, 9.639], [-8.092, 10.565, 9.661], [0.68, 10.565, 9.661], [0.834, 4.162, 9.713], [-2.09, 12.432, 9.713], [-1.653, 7.364, 10.9], [-4.577, 15.634, 10.9], [-7.909, 13.163, 11.02], [-4.986, 4.893, 11.02], [-4.985, 11.644, 11.035], [-2.061, 3.374, 11.035], [4.91, 7.481, 11.066], [-3.862, 7.481, 11.066], [-4.188, 9.584, 11.177], [-1.264, 1.314, 11.177], [1.66, 5.449, 11.177], [-7.112, 5.449, 11.177], [-6.275, 9.175, 11.279], [2.497, 9.175, 11.279], [-10.742, 9.514, 11.336], [-1.97, 9.514, 11.336], [0.427, 7.261, 11.34], [-8.344, 7.261, 11.34], [-7.112, 11.231, 11.419], [-4.188, 2.961, 11.419], [0.709, 4.233, 12.686], [-2.246, 12.528, 12.672], [-1.952, 6.216, 12.702], [-4.889, 14.51, 12.726], [-7.104, 14.335, 12.714], [-4.179, 6.06, 12.694], [-8.36, 10.199, 12.956], [0.453, 10.189, 12.955], [-1.447, 4.123, 12.972], [-4.394, 12.411, 12.974], [-7.31, 8.279, 12.935], [1.482, 8.27, 12.934], [2.519, 6.356, 13.061], [-6.261, 6.369, 13.048], [1.252, 2.178, 13.237], [-1.641, 10.482, 13.184], [-3.864, 10.321, 13.247], [-0.944, 2.017, 13.269], [-6.54, 12.3, 13.385], [-3.595, 4.037, 13.392], [1.286, 5.289, 14.511], [-1.65, 13.578, 14.493], [-6.3, 9.305, 14.598], [2.516, 9.263, 14.628], [4.923, 6.978, 14.667], [-3.837, 7.006, 14.589], [0.453, 7.32, 14.608], [-8.328, 7.34, 14.639], [-1.627, 6.964, 14.705], [-4.565, 15.252, 14.738], [-7.555, 11.097, 14.803], [1.285, 11.099, 14.809], [-10.769, 9.085, 15.012], [-2.004, 9.077, 14.898], [-0.847, 4.873, 14.969], [-3.785, 13.162, 14.986], [2.022, 3.37, 15.025], [-0.845, 11.667, 14.919], [-4.21, 9.16, 14.953], [-1.262, 0.864, 15.023], [-6.758, 12.33, 16.513], [-3.787, 4.014, 16.605], [2.345, 5.897, 16.344], [-6.42, 5.93, 16.271], [1.649, 8.077, 16.233], [-7.103, 8.1, 16.249], [-0.86, 2.38, 16.608], [-3.742, 10.72, 16.592], [4.435, 6.17, 16.613], [-4.322, 6.181, 16.501], [-10.303, 10.46, 16.709], [-1.531, 10.414, 16.505], [-8.187, 9.906, 16.578], [0.601, 9.916, 16.516], [-4.652, 12.581, 16.83], [-1.652, 4.302, 16.837], [-2.209, 6.409, 16.797], [-5.091, 14.706, 16.864], [3.755, 8.163, 16.921], [-4.975, 8.275, 16.776], [-7.373, 11.009, 18.222], [-4.638, 2.685, 18.257], [-10.925, 9.336, 18.417], [-2.002, 9.316, 18.296], [0.558, 7.352, 17.832], [-7.953, 7.4, 18.056], [2.271, 3.47, 18.398], [-1.003, 11.701, 18.155], [1.575, 5.561, 18.315], [-6.901, 5.578, 18.32], [-4.278, 9.51, 18.321], [-1.441, 1.234, 18.394], [-0.384, 4.58, 18.578], [-2.898, 13.283, 19.533], [4.477, 6.07, 19.321], [-4.769, 6.341, 18.647], [-5.174, 12.337, 18.959], [-3.172, 4.236, 19.525], [-1.372, 7.239, 18.514], [-10.036, 7.404, 18.49], [-8.614, 16.823, 20.839], [-8.31, 19.358, 20.811], [-6.244, 15.584, 20.737], [-5.871, 18.291, 20.796], [-5.758, 20.917, 20.548], [-5.359, 23.542, 20.894], [-3.799, 14.522, 20.967], [-3.564, 17.156, 20.916], [-3.329, 19.839, 20.542], [-2.929, 22.439, 20.779], [-1.448, 13.238, 21.026], [-1.171, 16.0, 20.867], [-0.857, 18.596, 20.849], [-6.351, 12.952, 20.591], [-11.045, 17.925, 20.825], [0.929, 12.274, 20.862], [1.141, 14.937, 20.474], [1.544, 17.511, 20.982], [-3.99, 11.815, 20.574], [-8.137, 22.057, 20.838], [3.858, 16.416, 21.002], [-1.516, 10.609, 19.971], [-9.9, 16.003, 23.048], [-9.632, 18.648, 23.058], [-7.487, 14.877, 23.04], [-7.232, 17.496, 23.028], [-6.982, 20.148, 23.0], [-6.681, 22.748, 23.068], [-5.135, 13.745, 23.01], [-4.85, 16.427, 23.092], [-4.598, 19.08, 22.999], [-4.31, 21.624, 23.028], [-2.729, 12.615, 23.136], [-2.466, 15.272, 23.088], [-2.197, 17.944, 23.027], [-1.914, 20.532, 22.986], [-0.611, 8.883, 23.101], [-0.34, 11.474, 23.079], [-0.051, 14.144, 23.089], [0.201, 16.739, 23.082], [0.481, 19.422, 23.051], [2.308, 13.034, 23.035], [2.594, 15.633, 23.111], [2.874, 18.32, 23.093], [-8.572, 16.768, 25.355], [-8.306, 19.399, 25.355], [-6.18, 15.64, 25.355], [-5.914, 18.271, 25.355], [-5.648, 20.902, 25.355], [-5.382, 23.534, 25.355], [-3.787, 14.512, 25.355], [-3.521, 17.143, 25.355], [-3.256, 19.775, 25.355], [-2.99, 22.406, 25.355], [-1.395, 13.384, 25.355], [-1.129, 16.016, 25.355], [-0.863, 18.647, 25.355], [-6.445, 13.008, 25.355], [-10.964, 17.895, 25.355], [0.997, 12.257, 25.355], [1.263, 14.888, 25.355], [1.529, 17.519, 25.355], [-4.053, 11.881, 25.355], [-8.04, 22.03, 25.355], [3.921, 16.392, 25.355], [-1.661, 10.753, 25.355], [-9.901, 16.016, 27.578], [-9.635, 18.647, 27.578], [-7.509, 14.888, 27.578], [-7.243, 17.519, 27.578], [-6.977, 20.151, 27.578], [-6.711, 22.782, 27.578], [-5.116, 13.76, 27.578], [-4.85, 16.392, 27.578], [-4.585, 19.023, 27.578], [-4.319, 21.654, 27.578], [-2.724, 12.633, 27.578], [-2.458, 15.264, 27.578], [-2.192, 17.895, 27.578], [-1.927, 20.527, 27.578], [-0.598, 8.874, 27.578], [-0.332, 11.505, 27.578], [-0.066, 14.136, 27.578], [0.2, 16.768, 27.578], [0.466, 19.399, 27.578], [2.326, 13.008, 27.578], [2.592, 15.64, 27.578], [2.858, 18.271, 27.578]]}, "structure_relaxed_by_DFT": {"cell_angstrom": [[5.848, 8.27, 0.0], [-11.695, 8.27, 0.0], [0.0, 0.0, 33.078]], "elements": ["O", "O", "O", "O", "In", "In", "O", "O", "In", "In", "In", "In", "O", "O", "In", "In", "O", "O", "O", "O", "In", "In", "O", "O", "O", "O", "O", "O", "In", "In", "In", "In", "O", "O", "O", "O", "O", "O", "In", "In", "O", "O", "O", "O", "In", "In", "O", "O", "In", "In", "In", "In", "O", "O", "In", "In", "O", "O", "O", "O", "In", "In", "O", "O", "O", "O", "O", "O", "In", "In", "In", "In", "O", "O", "O", "O", "O", "O", "In", "In", "O", "O", "O", "O", "In", "In", "O", "O", "In", "In", "In", "In", "O", "O", "In", "In", "O", "O", "O", "O", "In", "In", "O", "O", "O", "O", "O", "O", "In", "In", "In", "In", "O", "O", "O", "O", "O", "O", "In", "In", "O", "O", "O", "O", "In", "In", "O", "O", "In", "In", "In", "In", "O", "O", "In", "In", "O", "O", "O", "O", "In", "In", "O", "O", "O", "O", "O", "O", "In", "In", "In", "In", "O", "O", "O", "O", "O", "O", "In", "In", "Mo", "Mo", "Mo", "Mo", "Mo", "Mo", "Mo", "Mo", "Mo", "Mo", "Mo", "Mo", "Mo", "Mo", "Mo", "Mo", "Mo", "Mo", "Mo", "Mo", "Mo", "Mo", "Mo", "Mo", "Mo", "Mo", "Mo", "Mo", "Mo", "Mo", "Mo", "Mo", "Mo", "Mo", "Mo", "Mo", "Mo", "Mo", "Mo", "Mo", "Mo", "Mo", "Mo", "Mo", "Mo", "Mo", "Mo", "Mo", "Mo", "Mo", "Mo", "Mo", "Mo", "Mo", "Mo", "Mo", "Mo", "Mo", "Mo", "Mo", "Mo", "Mo", "Mo", "Mo", "Mo", "Mo", "Mo", "Mo", "Mo", "Mo", "Mo", "Mo", "Mo", "Mo", "Mo", "Mo", "Mo", "Mo", "Mo", "Mo", "Mo", "Mo", "Mo", "Mo", "Mo", "Mo", "Mo", "Mo"], "positions_angstrom": [[-5.221, 8.37, 5.5], [3.55, 8.37, 5.5], [-7.953, 10.324, 5.558], [0.818, 10.324, 5.558], [-10.026, 10.097, 5.794], [-1.255, 10.097, 5.794], [-5.594, 14.026, 5.714], [-2.67, 5.756, 5.714], [-7.319, 8.248, 5.914], [1.453, 8.248, 5.914], [-1.456, 4.133, 5.922], [-4.379, 12.403, 5.922], [-0.337, 2.392, 5.707], [-3.261, 10.662, 5.707], [4.131, 6.4, 6.093], [-4.64, 6.4, 6.093], [2.006, 6.178, 6.046], [-6.766, 6.178, 6.046], [-0.716, 8.102, 6.023], [-9.488, 8.102, 6.023], [-4.563, 9.436, 7.237], [-1.639, 1.166, 7.237], [-0.419, 5.175, 7.426], [-3.342, 13.445, 7.426], [1.941, 2.932, 7.524], [-0.983, 11.202, 7.524], [-5.404, 11.446, 7.482], [-2.48, 3.176, 7.482], [-7.52, 11.087, 7.577], [1.252, 11.087, 7.577], [-1.666, 6.943, 7.495], [-4.59, 15.213, 7.495], [-7.813, 13.185, 7.729], [-4.889, 4.915, 7.729], [-6.687, 9.05, 7.808], [2.084, 9.05, 7.808], [5.048, 7.526, 7.733], [-3.724, 7.526, 7.733], [1.675, 5.075, 7.827], [-7.096, 5.075, 7.827], [-9.633, 8.266, 9.02], [-0.861, 8.266, 9.02], [-3.616, 10.112, 9.082], [-0.692, 1.842, 9.082], [-1.258, 3.982, 9.168], [-4.182, 12.252, 9.168], [2.256, 6.555, 9.336], [-6.516, 6.555, 9.336], [1.457, 2.078, 9.428], [-1.467, 10.348, 9.428], [-7.294, 14.472, 9.388], [-4.37, 6.202, 9.388], [-5.154, 14.119, 9.417], [-2.23, 5.849, 9.417], [-7.517, 8.417, 9.639], [1.255, 8.417, 9.639], [-8.092, 10.565, 9.661], [0.68, 10.565, 9.661], [0.834, 4.162, 9.713], [-2.09, 12.432, 9.713], [-1.653, 7.364, 10.9], [-4.577, 15.634, 10.9], [-7.909, 13.163, 11.02], [-4.986, 4.893, 11.02], [-4.985, 11.644, 11.035], [-2.061, 3.374, 11.035], [4.91, 7.481, 11.066], [-3.862, 7.481, 11.066], [-4.188, 9.584, 11.177], [-1.264, 1.314, 11.177], [1.66, 5.449, 11.177], [-7.112, 5.449, 11.177], [-6.275, 9.175, 11.279], [2.497, 9.175, 11.279], [-10.742, 9.514, 11.336], [-1.97, 9.514, 11.336], [0.427, 7.261, 11.34], [-8.344, 7.261, 11.34], [-7.112, 11.231, 11.419], [-4.188, 2.961, 11.419], [0.708, 4.231, 12.668], [-2.248, 12.521, 12.649], [-1.95, 6.207, 12.675], [-4.891, 14.508, 12.708], [-7.105, 14.336, 12.729], [-4.182, 6.054, 12.695], [-8.365, 10.207, 12.934], [0.445, 10.19, 12.935], [-1.446, 4.114, 12.984], [-4.395, 12.408, 12.981], [-7.317, 8.282, 12.936], [1.482, 8.274, 12.946], [2.514, 6.356, 13.042], [-6.265, 6.365, 13.021], [1.251, 2.177, 13.249], [-1.644, 10.48, 13.201], [-3.863, 10.314, 13.228], [-0.947, 2.005, 13.254], [-6.542, 12.296, 13.363], [-3.601, 4.028, 13.378], [1.286, 5.292, 14.509], [-1.658, 13.572, 14.478], [-6.298, 9.312, 14.562], [2.512, 9.263, 14.615], [4.914, 6.964, 14.665], [-3.838, 7.013, 14.551], [0.452, 7.319, 14.609], [-8.344, 7.33, 14.599], [-1.628, 6.972, 14.676], [-4.577, 15.242, 14.741], [-7.555, 11.11, 14.794], [1.272, 11.096, 14.807], [-10.768, 9.078, 14.994], [-2.007, 9.079, 14.907], [-0.848, 4.873, 14.945], [-3.791, 13.15, 14.969], [2.015, 3.375, 15.001], [-0.864, 11.658, 14.912], [-4.21, 9.166, 14.943], [-1.26, 0.853, 15.016], [-6.75, 12.328, 16.482], [-3.783, 3.995, 16.575], [2.333, 5.908, 16.333], [-6.407, 5.935, 16.203], [1.659, 8.074, 16.246], [-7.107, 8.101, 16.204], [-0.842, 2.399, 16.574], [-3.741, 10.708, 16.584], [4.428, 6.168, 16.668], [-4.319, 6.175, 16.474], [-10.296, 10.464, 16.703], [-1.548, 10.417, 16.542], [-8.184, 9.912, 16.531], [0.576, 9.901, 16.478], [-4.636, 12.585, 16.841], [-1.65, 4.311, 16.833], [-2.206, 6.431, 16.722], [-5.103, 14.698, 16.839], [3.771, 8.19, 16.891], [-4.981, 8.268, 16.732], [-7.383, 11.018, 18.169], [-4.688, 2.676, 18.219], [-10.95, 9.33, 18.391], [-1.986, 9.324, 18.406], [0.652, 7.42, 17.933], [-8.02, 7.358, 17.928], [2.269, 3.465, 18.345], [-1.002, 11.737, 18.151], [1.573, 5.527, 18.314], [-6.888, 5.609, 18.262], [-4.291, 9.473, 18.299], [-1.455, 1.279, 18.35], [-0.459, 4.765, 18.566], [-2.947, 13.239, 19.463], [4.449, 6.011, 19.185], [-4.758, 6.28, 18.586], [-5.206, 12.263, 18.91], [-3.197, 4.214, 19.492], [-1.331, 7.189, 18.426], [-10.06, 7.407, 18.449], [-8.592, 16.818, 20.747], [-8.275, 19.346, 20.755], [-6.232, 15.565, 20.685], [-5.885, 18.266, 20.746], [-5.717, 20.903, 20.658], [-5.312, 23.564, 20.818], [-3.795, 14.525, 20.886], [-3.562, 17.148, 20.88], [-3.325, 19.778, 20.557], [-2.891, 22.439, 20.74], [-1.44, 13.245, 20.912], [-1.183, 16.005, 20.844], [-0.902, 18.636, 20.8], [-6.353, 12.973, 20.547], [-11.006, 17.937, 20.806], [0.956, 12.297, 20.799], [1.167, 14.932, 20.442], [1.526, 17.501, 20.927], [-4.02, 11.836, 20.566], [-8.09, 22.056, 20.763], [3.87, 16.412, 20.84], [-1.508, 10.64, 20.074], [-9.901, 16.0, 22.993], [-9.639, 18.652, 22.991], [-7.496, 14.876, 22.988], [-7.24, 17.498, 22.984], [-6.982, 20.152, 22.962], [-6.7, 22.787, 22.989], [-5.126, 13.736, 22.95], [-4.853, 16.417, 23.035], [-4.6, 19.054, 22.984], [-4.323, 21.633, 22.976], [-2.744, 12.611, 23.052], [-2.454, 15.254, 23.013], [-2.209, 17.931, 22.994], [-1.941, 20.542, 22.943], [-0.626, 8.906, 23.005], [-0.347, 11.505, 23.007], [-0.05, 14.14, 23.022], [0.186, 16.735, 23.026], [0.456, 19.409, 22.99], [2.318, 13.031, 22.972], [2.595, 15.638, 23.017], [2.861, 18.308, 23.02], [-8.578, 16.769, 25.274], [-8.312, 19.401, 25.274], [-6.185, 15.642, 25.274], [-5.92, 18.273, 25.274], [-5.654, 20.904, 25.274], [-5.388, 23.536, 25.274], [-3.793, 14.514, 25.274], [-3.527, 17.145, 25.274], [-3.262, 19.776, 25.274], [-2.996, 22.408, 25.274], [-1.401, 13.386, 25.274], [-1.135, 16.017, 25.274], [-0.869, 18.649, 25.274], [-6.451, 13.01, 25.274], [-10.97, 17.897, 25.274], [0.991, 12.258, 25.274], [1.257, 14.89, 25.274], [1.523, 17.521, 25.274], [-4.059, 11.882, 25.274], [-8.046, 22.032, 25.274], [3.915, 16.393, 25.274], [-1.667, 10.755, 25.274], [-9.907, 16.017, 27.497], [-9.641, 18.649, 27.497], [-7.514, 14.89, 27.497], [-7.249, 17.521, 27.497], [-6.983, 20.152, 27.497], [-6.717, 22.784, 27.497], [-5.122, 13.762, 27.497], [-4.856, 16.393, 27.497], [-4.591, 19.025, 27.497], [-4.325, 21.656, 27.497], [-2.73, 12.634, 27.497], [-2.464, 15.266, 27.497], [-2.198, 17.897, 27.497], [-1.932, 20.528, 27.497], [-0.604, 8.875, 27.497], [-0.338, 11.507, 27.497], [-0.072, 14.138, 27.497], [0.194, 16.769, 27.497], [0.46, 19.401, 27.497], [2.32, 13.01, 27.497], [2.586, 15.642, 27.497], [2.852, 18.273, 27.497]]}, "notes_on_the_results": {"known_limit": "The work to part is the strained film's, while the metal's surface energy is the unstrained one. The contact angle, the cap on the work of adhesion and any interface energy therefore mix the two, and may be biased where the strain changes the film's area by over 5%, as it does in this cell. The size of that bias wasn't calculated. The size of a negative barrier is unsure. Such a value says only that this method finds no barrier, with r²SCAN+rVV10's Fermi level above even HSE06's bulk conduction edge. Electrons can then enter the ceramic and bend its bands over 1 to 3 nm, so the value depends on the depth at which it's read, which here is the middle of a thin slab. On TiO₂ and titanates, and less so on NaTaO₃ and WO₃, a negative value may come more from the line-up than from bending, as it depends on which atoms place the edge. Which atoms place the edge correctly wasn't established.", "warnings": ["The ceramic's top, from which the height is taken, is at its highest O, and 0.98 Å above the bare face's. Of the atoms in its outer 1 Å, 7 of 12 O have risen by 0.10 to 1.07 Å, 6 of 8 In have risen by 0.12 to 0.17 Å and 2 of 12 O have sunk by 0.30 Å. The rest have kept their heights within 0.1 Å."]}, "run_times": ["search of a film's placings with PET-MAD (248 atoms): 300 s on 16 vCPUs (Intel Xeon).", "r²SCAN+rVV10 relaxation of a slab (248 atoms): 720 s on 60 vCPUs (AMD EPYC).", "r²SCAN+rVV10 relaxation of a slab, 5 runs (88 to 160 atoms): 65 to 2,339 s each on 16 vCPUs (AMD EPYC).", "r²SCAN+rVV10 levels of a slab (248 atoms): 170 s on 60 vCPUs (AMD EPYC)."]}